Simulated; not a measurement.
{"formula": "Ag7Au3Sb", "space_group": "P3m1", "property": "electric field gradients and quadrupole couplings", "method": {"name": "r²SCAN", "program": "dft", "known_error": "These runs use's own PAW data, which differ from the ground state's."}, "notes": ["The gradients are for atoms at rest. Vzz is the tensor's principal value of largest size. A coupling is the size of eQVzz/h, for the isotope's tabulated quadrupole moment Q (Stone, IAEA, INDC(NDS)-0833, 2021). A site's number counts its element's sites in the structure's order.", "Spin–orbit coupling is left out, which can move the gradients at and beside Au and Sb. In our tests it moved some heavy elements' by next to nothing, and Bi's in Bi₂Se₃ by over half."], "caution": "Some of these results are doubtful; see the notes after them.", "values": {"sites": {"Ag1": {"Vzz_1e21_V_per_m2": -2.56, "asymmetry": 0.0}, "Ag2": {"Vzz_1e21_V_per_m2": 3.55, "asymmetry": 0.99}, "Ag3": {"Vzz_1e21_V_per_m2": -3.1, "asymmetry": 0.71}, "Au": {"Vzz_1e21_V_per_m2": 12.2, "asymmetry": 0.74, "Vzz_axis": "at right angles to c", "isotope": "197Au", "quadrupole_coupling_size_MHz": 161, "highest_NQR_line_MHz": 87.6}, "Sb": {"Vzz_1e21_V_per_m2": 5.28, "asymmetry": 0.0, "isotope": "121Sb", "quadrupole_coupling_size_MHz": 69.3, "highest_NQR_line_MHz": 20.8}}}, "structure": {"cell": {"a": 5.802, "c": 7.175}, "sites": [["Ag", "1a", 0, 0, 0], ["Ag", "3d", 0.5038, 0.4962, 0.007], ["Ag", "3d", 0.8323, 0.1677, 0.6661], ["Au", "3d", 0.1641, 0.8359, 0.3264], ["Sb", "1b", "1/3", "2/3", 0.6505]], "relaxed_in": "r²SCAN", "starting_structure": "a calculated one from the Alexandria database"}, "ground_state": {"method": "r²SCAN", "program": "dft", "energy_above_hull_meV_per_atom": 117, "magnetic_order": "none"}, "notes_on_the_results": {"notes": ["By Löwdin's projections in the DFT code, Au's d orbitals hold 9.77 electrons, and dxy + dx²−y² − (dxz + dyz)/2 − dz² is −0.05, with z along the axis of Vzz. These counts move charge from anions to cations, so they compare only between sites with like neighbours, and to about 0.03 electron. A positive imbalance makes Vzz more positive, but uneven p orbitals, which aren't counted, often outweigh it.", "The gradient at Au is less sure than the known error says. Those of linear gold(I) were 11 to 38% too small, and those of square-planar gold(III) up to 1.9 mm/s off, most of all where the measured one is near zero.", "At Ag1, Ag2, Ag3 and Sb, a coarser mesh of k-points may change the gradient by up to a quarter, or by 0.04 × 10²¹ V/m² where it is small.", "Where the asymmetry is near 1, Vzz's sign and axis say little."]}, "run_times": {"this_property": ["r²SCAN single point with electric field gradients (11 atoms, 972 k-points): 4.1 min on 4 vCPUs (Intel Xeon).", "r²SCAN single point with electric field gradients on a coarser k-mesh as a check (11 atoms, 525 k-points): 52 s on 4 vCPUs (Intel Xeon).", "r²SCAN single point (11 atoms, 525 k-points): 87 s on 4 vCPUs (Intel Xeon).", "Together these used 26 vCPU-minutes."]}}